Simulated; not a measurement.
{"formula": "Eu3Rh", "space_group": "Pnma", "property": "Bader charges", "method": {"name": "r²SCAN, with Bader's analysis of the density", "program": "our DFT code", "known_error": "In our tests on over 100 crystals, our DFT code's and VASP's mean charges of an element differed by 0.01 e in the median, and by about 0.3 e at most, in perchlorates, where our DFT code's match a calculation with all the electrons."}, "notes": ["Sites are numbered by element in the order of the structure's list, and are given only where an element's atoms differ by 0.05 e or more.", "A Bader charge is not an oxidation state: in a salt it's usually smaller, and in an alloy it also counts how the atoms share the space.", "Our own script averages the atoms' charges, and gives any maximum of the density on a bond between two like atoms of a non-metal or metalloid to those atoms.", "Electrons between the atoms, as in an electride, count as an atom's unless the density has a maximum there.", "The remaining notes are on the crystal's structure and ground state.", "r²SCAN puts Eu's filled 4f levels too high, which narrows the gap of a compound of divalent Eu or closes it, and its volume can be 5% too small.", "r²SCAN can choose the wrong magnetic order in a metal."], "values": {"mean_charges_e": {"Eu": 0.72, "Rh": -2.16}, "charges_of_unlike_sites_e": {"Eu1": 0.68, "Eu2": 0.74}, "mean_basin_volumes_Å3": {"Eu": 28.8, "Rh": 37.0}}, "structure": {"cell": {"a": 7.673, "b": 9.713, "c": 6.621}, "sites": [["Eu", "4c", 0.0435, 0.25, 0.1429], ["Eu", "8d", 0.1715, 0.0672, 0.6642], ["Rh", "4c", 0.3805, 0.25, 0.9588]], "relaxed_in": "r²SCAN", "starting_structure": "a calculated one from the Materials Project"}, "ground_state": {"method": "r²SCAN", "program": "our DFT code", "energy_above_hull_meV_per_atom": 0, "magnetic_order": "ferromagnetic"}, "run_times": {"this_property": ["Our DFT code, r²SCAN single point with Bader charges (16 atoms, 180 k-points, spin-polarised): 2.5 min on 16 vCPUs (AMD EPYC)."]}}